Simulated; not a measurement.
{"formula": "TlBC4N4", "space_group": "I4_1/a", "property": "electric field gradients and quadrupole couplings", "method": {"name": "r²SCAN", "program": "dft", "known_error": "In our tests on 74 crystals, 83 quadrupole couplings of various elements lay typically 10% from the measured ones, and within 25% four times in five, though small ones can be far off."}, "notes": ["The gradients are for atoms at rest. Vzz is the tensor's principal value of largest size. A coupling is the size of eQVzz/h, for the isotope's tabulated quadrupole moment Q (Stone, IAEA, INDC(NDS)-0833, 2021).", "Spin–orbit coupling is left out, which can move the gradients at and beside Tl. In our tests it moved some heavy elements' by next to nothing, and Bi's in Bi₂Se₃ by over half.", "We haven't compared a gradient at Tl with measurement, so the known error doesn't cover it.", "The remaining notes are on the crystal's structure and ground state.", "The gap in r²SCAN is typically 20 to 30% too narrow, by our tests.", "With spin–orbit coupling a gap in r²SCAN is usually too narrow, so it needn't be nearer the real one than the gap without."], "structure": {"origin_choice": 2, "cell": {"a": 7.032, "c": 14.376}, "sites": [["Tl", "4a", 0, 0.25, 0.125], ["B", "4b", 0, 0.25, 0.625], ["C", "16f", 0.1102, 0.3997, 0.6874], ["N", "16f", 0.1929, 0.0102, 0.2692]], "relaxed_in": "r²SCAN", "starting_structure": "a measured one from the Crystallography Open Database"}, "values": {"sites": {"Tl": {"Vzz_1e21_V_per_m2": -2.49, "asymmetry": 0.0}, "B": {"Vzz_1e21_V_per_m2": 0.022, "asymmetry": 0.0, "Vzz_axis": "along c", "isotope": "11B", "quadrupole_coupling_size_MHz": 0.021, "highest_NQR_line_MHz": 0.011}, "C": {"Vzz_1e21_V_per_m2": -4.85, "asymmetry": 0.03}, "N": {"Vzz_1e21_V_per_m2": -8.63, "asymmetry": 0.03, "isotope": "14N", "quadrupole_coupling_size_MHz": 4.27, "highest_NQR_line_MHz": 3.23}}}, "ground_state": {"method": "r²SCAN", "program": "dft", "energy_above_hull_meV_per_atom": 487, "magnetic_order": "none"}, "notes_on_the_results": {"notes": ["By Löwdin's projections, B's p orbital along the axis of Vzz holds 0.80 electrons, and the two across it 0.80 each on average. These counts move charge from anions to cations, so they compare only between sites with like neighbours, and to about 0.03 electron. In our tests an imbalance of under 0.2 electron followed the gradient poorly."]}, "run_times": {"this_property": ["r²SCAN single point with electric field gradients (20 atoms, 128 k-points): 18 s on 4 vCPUs (Intel Xeon).", "r²SCAN single point (20 atoms, 128 k-points): 26 s on 4 vCPUs (Intel Xeon).", "Together these used 2.9 vCPU-minutes."]}}